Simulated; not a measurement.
{"formula": "LaRu", "space_group": "P6_3/mmc", "property": "Mössbauer parameters", "of": {"nucleus": "99Ru"}, "method": {"name": "r²SCAN", "program": "dft", "known_error": "In our tests its isomer shifts missed 11 measured ones by 0.06 mm/s on average, of a range of 1.9."}, "notes": ["The parameters are for atoms at rest. Velocities are for the γ ray of 89.4 keV. The coupling is eQVzz, for the excited level's tabulated quadrupole moment Q of +231 mb (Stone, IAEA, INDC(NDS)-0833, 2021).", "The isomer shift is against Ru metal, from the density at the nucleus by a straight line that is fitted to the measured shifts of 11 sites. Four of those are complex ions, which we calculated in salts of our own choice. We haven't compared this nucleus's calculated couplings with measured ones."], "caution": "Some of these results are doubtful; see the notes after them.", "values": {"sites": {"Ru": {"isomer_shift_mm_per_s": 0.35, "quadrupole_coupling_mm_per_s": 0.43, "Vzz_1e21_V_per_m2": 5.56, "asymmetry": 0, "Vzz_axis": "along c (towards a neighbouring Ru)"}}}, "structure": {"cell": {"a": 4.934, "c": 4.835}, "sites": [["La", "2c", "1/3", "2/3", 0.25], ["Ru", "2a", 0, 0, 0]], "relaxed_in": "r²SCAN", "starting_structure": "a calculated one from the Open Quantum Materials Database"}, "ground_state": {"method": "r²SCAN", "program": "dft", "energy_above_hull_meV_per_atom": 0, "magnetic_order": "none"}, "notes_on_the_results": {"notes": ["At Ru, a coarser mesh of k-points changes the quadrupole coupling by 0.04 mm/s.", "By Löwdin's projections, Ru's d orbitals hold 7.41 electrons, and dxy + dx²−y² − (dxz + dyz)/2 − dz² is +0.40, with z along the axis of Vzz. These counts move charge from anions to cations, so they compare only between sites with like neighbours, and to about 0.03 electron. A positive imbalance makes Vzz more positive, but uneven p orbitals, which aren't counted, often outweigh it."]}, "run_times": {"this_property": ["r²SCAN single point with electric field gradients (4 atoms, 23×23×23 k-mesh): 12 s on 16 vCPUs (AMD EPYC).", "r²SCAN single point with electric field gradients (4 atoms, 17×17×17 k-mesh): 14 s on 4 vCPUs (AMD EPYC).", "r²SCAN single point (4 atoms, 14×14×14 k-mesh): 20 s on 4 vCPUs (AMD EPYC).", "Together these used 5.5 vCPU-minutes."]}}